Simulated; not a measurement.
{"step": "CH* → C* + H*", "face": "δ-Ni₂Si(100)", "about": "Part of a network of reactions for the thermal atomic layer deposition of Ni2Si on itself. The slab was cut from the crystal at rev-vdW-DF2's lattice (a = 5.016, b = 3.715, c = 7.040 Å), and is 6.9 Å thick, with its lowest 44% of atoms held and Ni outermost. In rev-vdW-DF2 it had the lowest surface energy, by only 1 to 3%, of 57 endings of 9 low-index faces that aren't polar, each in its smallest cell, at chemical potentials midway between those of the film's equilibria with its two neighbouring solids. In rev-vdW-DF2's tests of this slab with Cl, CO and an adatom, a finer k-mesh than the energies' moved an energy of adsorption by up to 0.007 eV (0.5%), a wider cell (where the site was the same) by 0.009 eV (0.7%), and more held layers by 0.07 eV (5.0%), where the percentages are of those energies' mean size. The film is taken to be this form of the crystal, though it may grow in another, or be amorphous.", "method": "Plane-wave PAW DFT in our DFT code. rev-vdW-DF2 made the structures and vibrations, from starts that learned potentials proposed, and r²SCAN+rVV10, optB88-vdW and RPBE are single points on those structures. optB88-vdW is close kin to rev-vdW-DF2, so their agreement shows little, and RPBE has no dispersion, so it binds large fragments too weakly. A star marks what is adsorbed. Each fragment is alone in its cell on a clean face, where a film that grows is crowded and rough. Energies are electronic, with no zero-point energy unless they say so. The slab is Ni48Si24, with its lowest 32 atoms held, in a cell of 1.05 nm² by 22.5 Å, with a dipole correction. Its k-mesh is 2×2 shifted for structures and 3×3 for energies, which are extrapolated from a Gaussian smearing of 0.2 eV. Each energy had a search for lower electronic states. rev-vdW-DF2's also tested for a magnet, and the other methods have spin only where it found one. Wavenumbers are with the slab held still, so by the reduced mass the stretch of a bond to one of its atoms is too low, by up to about half where that atom is much the lighter. Reactants and products are each at their lowest found, and apart, from runs that aren't among those timed here. Atoms count as bonded within 1.22 times the sum of their covalent radii plus 0.1 Å, and hollows of different stacking aren't told apart.", "search": "The learned potential PET-MAD began 18 scans and 40 guesses with the bonds half made, and refined the lowest, which it also tried at 24 other places. Another learned potential climbed from 32 copies of the lowest tops. DFT tried 1 of the lowest paths, and a lower one may exist. Moves between sites and conformers are taken to be faster than the step. One calculator jumped between all these structures, which is the likely cause of any warning on its trajectory's energy.", "known_errors": ["Against 15 barriers of small molecules on Ru, Rh, Ir and NiAl, derived from measurements (three are those of functionals that match molecular beams, one of them RPBE), the mean absolute error was 0.41 eV (46% of the mean size) in rev-vdW-DF2, 0.50 (55%) in r²SCAN+rVV10, 0.35 (39%) in optB88-vdW and 0.16 (18%) in RPBE. On average rev-vdW-DF2 put the 7 from the gas 0.56 eV (77%) too low, the 5 splittings on the surface 0.29 eV (31%) too low and the 3 recombinations 0.28 eV (22%) too high. In rev-vdW-DF2, 29 differences between them of over 0.2 eV (0.87 on average) were 58% off, and 86% had the right sign. So rev-vdW-DF2 missed our pass mark (0.2 eV and 25%, with differences under 50% off and 85% right in sign). RPBE met it. Trends between faces are barely tested. No measured case had a halogen, a precursor or a large ligand, or was on Mo or a silicide.", "A random 162 steps were searched again on PET-MAD alone, about three times as hard and from another seed. In rev-vdW-DF2 its top was over 0.1 eV lower (about 14% of a typical barrier) in 24, and that much higher in 11. Only 10 of the lower ones were converged saddles that lead to the products, and those were at most 0.5 eV lower.", "As a test of the program alone, VASP made r²SCAN+rVV10 single points on the same structures for 1099 steps of smaller fragments without spin. Its barriers differed from our DFT code's by a mean 0.004 eV (0.6% of their mean size), and by at most 0.03."], "outcome": "The top is a saddle that was converged on DFT's forces, with a negative curvature along its mode. DFT relaxations from its two sides gave the structures before and after it. Those could stop at 0.05 eV/Å, so either may be a shelf and no true minimum.", "top_above_the_reactants_eV": {"rev-vdW-DF2": 1.14, "r²SCAN+rVV10": 1.11, "optB88-vdW": 1.27, "RPBE": 1.18, "range": "0.16 eV, 14% of their mean size (0.16 eV without RPBE)"}, "reaction_energy_eV": {"rev-vdW-DF2": 0.66, "r²SCAN+rVV10": 0.6, "optB88-vdW": 0.8, "RPBE": 0.64, "range": "0.20 eV, 30% of their mean size (0.20 eV without RPBE)", "signs": "agree"}, "rates": {"about": "By transition-state theory, at kT/h over the highest in free energy of the top and the two sides, with no tunnelling, diffusion or count of equivalent paths. Where two fragments meet, a constant is per site, and is to be multiplied by both coverages. The adsorbate's atoms vibrate harmonically on a rigid slab, with imaginary modes and those under 50 cm⁻¹ raised to that, which understates the entropy of what is loosely bound.", "°C": [200, 300, 400], "forward": {"rev-vdW-DF2_zero_point_change_to_the_top_eV": -0.16, "rev-vdW-DF2_prefactor_over_the_top_at_300_°C_per_s": "2.1e+13", "log10_rate_constant_per_s": {"rev-vdW-DF2": [2.7, 4.7, 6.0], "r²SCAN+rVV10": [3.1, 5.0, 6.3], "optB88-vdW": [1.4, 3.6, 5.1], "RPBE": [2.4, 4.4, 5.8], "range": [1.7, 1.4, 1.2], "range_without_RPBE": [1.7, 1.4, 1.2]}}, "backward": {"rev-vdW-DF2_zero_point_change_to_the_top_eV": -0.03, "rev-vdW-DF2_prefactor_over_the_top_at_300_°C_per_s": "1.1e+13", "log10_rate_constant_per_s": {"rev-vdW-DF2": [8.2, 9.1, 9.7], "r²SCAN+rVV10": [7.9, 8.8, 9.5], "optB88-vdW": [8.4, 9.2, 9.9], "RPBE": [7.6, 8.6, 9.3], "range": [0.8, 0.6, 0.6], "range_without_RPBE": [0.5, 0.4, 0.4]}}}, "in_rev-vdW-DF2": {"apart": {"CH*": "C to 3 Ni and 1 Si", "C*": "C to 3 Ni and 1 Si", "H*": "H to 2 Ni"}, "along_the_path": {"before": {"eV_against_the_top_on_the_structures_mesh": -1.13, "parting_C1–H2_Å": 1.1, "bonded": "C to 3 Ni and 1 Si"}, "top": {"eV_against_the_top_on_the_structures_mesh": 0.0, "parting_C1–H2_Å": 1.9, "bonded": "C to 3 Ni and 1 Si; H to 1 Ni"}, "after": {"eV_against_the_top_on_the_structures_mesh": -0.17, "parting_C1–H2_Å": 2.99, "bonded": "C to 3 Ni and 1 Si; H to 1 Ni and 1 Si"}}, "at_the_top": {"bonds_to_the_slab_Å": {"C1–Ni(s)": [1.79, 1.81, 2.04], "C1–Si(s)": [1.99], "H2–Ni(s)": [1.5]}, "bader_charge_e": -1.0, "bader_charges_e": {"C1": -0.94, "H2": -0.06}, "work_function_eV": {"clean": 4.95, "with_it": 5.16}, "d_band_centre_of_the_bonded_atoms_when_clean_eV": -1.52, "largest_move_of_a_slab_atom_Å": 0.45, "wavenumbers_cm-1": "585i 275 314 424 734 1827", "structure_Å": "C1 0.00 0.00 0.39; H2 -1.06 1.05 1.56; Ni(s) -0.73 -0.76 -1.35; Si(s) 0.97 0.99 -1.03; Ni(s) -1.34 1.16 0.09; Ni(s) 1.23 -1.28 0.05"}}, "run_times": ["a search for a fragment's poses with the learned potential PET-MAD (74 atoms): 96 s on 16 vCPUs (AMD EPYC).", "a search for a step's saddles with the learned potential PET-MAD (74 atoms): 952 s on 16 vCPUs (AMD EPYC).", "rev-vdW-DF2 search for a saddle and its ends in our DFT code, with the learned potential PET-MAD choosing the steps (74 atoms): 324 s on 16 vCPUs (AMD EPYC).", "rev-vdW-DF2 relaxation of a slab in our DFT code (72 atoms): 23 s on 16 vCPUs (AMD EPYC).", "rev-vdW-DF2 single point on a slab in our DFT code, with a search for lower electronic states, 3 runs (72 to 74 atoms): 21 to 200 s each on 16 vCPUs (AMD EPYC).", "r²SCAN+rVV10 single point on a slab in our DFT code, with a search for lower electronic states, 2 runs (72 to 74 atoms): 89 to 324 s each on 16 vCPUs (AMD EPYC).", "optB88-vdW single point on a slab in our DFT code, with a search for lower electronic states, 2 runs (72 to 74 atoms): 32 to 38 s each on 16 vCPUs (AMD EPYC).", "RPBE single point on a slab in our DFT code, with a search for lower electronic states, 2 runs (72 to 74 atoms): 26 to 39 s each on 16 vCPUs (AMD EPYC).", "searches for saddles and their ends with a learned potential, and not DFT (74 atoms): 26 s on one shared H100.", "rev-vdW-DF2 force constants of an adsorbate by finite differences in our DFT code (74 atoms): 214 s on 16 vCPUs (AMD EPYC)."]}